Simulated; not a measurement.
{"formula": "BaCaPd4Sn2", "space_group": "P-6m2", "property": "Mössbauer parameters", "of": {"nucleus": "119Sn"}, "method": {"name": "r²SCAN", "program": "dft", "known_error": "In our tests its isomer shifts missed 27 measured ones by 0.12 mm/s on average, and its splittings were typically a quarter off, and too large for tin(II)."}, "notes": ["The parameters are for atoms at rest. Velocities are for the γ ray of 23.87 keV. The splitting has the sign of eQVzz, for the excited level's tabulated quadrupole moment Q of −132 mb (Stone, IAEA, INDC(NDS)-0833, 2021).", "The isomer shift is against CaSnO₃ or SnO₂, from the density at the nucleus by a straight line that is fitted to the measured shifts of 27 sites. How well it ranks similar crystals hasn't been tested.", "Spin–orbit coupling is left out, which can move the gradients at and beside Sn. In our tests it moved some heavy elements' by next to nothing, and Bi's in Bi₂Se₃ by over half."], "values": {"sites": {"Sn": {"isomer_shift_mm_per_s": 1.66, "quadrupole_splitting_mm_per_s": -1.41, "Vzz_1e21_V_per_m2": 17.0, "asymmetry": 0, "Vzz_axis": "along c"}}}, "structure": {"cell": {"a": 4.604, "c": 10.27}, "sites": [["Ba", "1a", 0, 0, 0], ["Ca", "1d", "1/3", "2/3", 0.5], ["Pd", "2g", 0, 0, 0.3243], ["Pd", "2h", "1/3", "2/3", 0.2191], ["Sn", "2i", "2/3", "1/3", 0.2727]], "relaxed_in": "r²SCAN", "starting_structure": "a calculated one from the Open Quantum Materials Database"}, "ground_state": {"method": "r²SCAN", "program": "dft", "energy_above_hull_meV_per_atom": 34, "magnetic_order": "none"}, "notes_on_the_results": {"notes": ["By Löwdin's projections, Sn's valence shell holds 1.37 s and 2.95 p electrons, of which the p orbital along the axis of Vzz holds 0.92 electrons, and the two across it 1.01 each on average. These counts move charge from anions to cations, so they compare only between sites with like neighbours, and to about 0.03 electron. In our tests an imbalance of under 0.2 electron followed the gradient poorly. In a few test crystals an s electron was worth about +3.6 mm/s of shift, and a p electron −0.4."]}, "run_times": {"this_property": ["r²SCAN single point with electric field gradients (8 atoms, 2,592 k-points): 23 s on 16 vCPUs (AMD EPYC).", "r²SCAN single point with electric field gradients (8 atoms, 1,372 k-points): 46 s on 4 vCPUs (AMD EPYC).", "r²SCAN single point (8 atoms, 605 k-points): 38 s on 4 vCPUs (AMD EPYC).", "Together these used 12 vCPU-minutes."]}}